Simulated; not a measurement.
{"material": "amorphous SiO₂/largely crystalline HfO₂ with an oxide layer of 75% Ga and 25% Sc", "family": "dipole layers between amorphous silica and largely crystalline hafnia", "design": {"dopant": "Sc", "codopant": "Ga", "share": 75}, "added_cations_1e14_per_cm2": {"Ga": 5.44, "Sc": 1.81}, "method": "Learned potentials made this structure. NEP89 quenched the two films, and PET-MAD relaxed them, and then, with every mass set to 25 u, melted the middle of the stack at 5000 K, held it at 3200 K for 4.5 ps, cooled it to 1400 K in 9 ps and then to 100 K, and relaxed it. r²SCAN at 500 eV (PAW, Γ point, dipole correction) then relaxed it for up to 12 steps, towards 0.12 eV/Å. Atoms tagged 0 stayed where the potentials put them, and those tagged 2 moved as one body. The undoped stacks' and crystalline oxides' values were calculated beforehand in the DFT code, with the same PAW files. A threshold shift is the vacuum step of a blank, which is the same stack with a layer of HfO₂, less this stack's.", "check_against_measurements": "This method missed its check: for six elements, differences between mean shifts were 0.32 V off, where 0.25 was allowed and predicting no change gives 0.44. That supports a large change's direction, and not its size. The other quantities are unchecked. No measured shift was compared for Ga. Measured with Sc alone, in other stacks: −0.05 V for a whole film of its oxide, with fixed charge taken out (Adachi et al., ECS Transactions 11(4), 157, 2007).", "limits": "There is no silicon channel, gate metal or fixed charge, and the layer was put at the interface by hand. The potentials have no explicit long-range electrostatics. PET-MAD's energies favour large dipoles more than r²SCAN's do, so it probably exaggerates differences between layers. The slab's free faces can set its gap. The melt's height is fixed by an assumed volume for each oxide, which the added thickness mostly repeats.", "note": "This is one small glass. Its step scatters from glass to glass by 0.6 to 1.2 V, depending on the layer, so only the mean of many is a prediction. A state's shares are as the DFT code divides it among the atoms, and another division would give other shares.", "zero_of_the_shifts": "The blank only adds HfO₂ to HfO₂, which should shift nothing, yet its vacuum step lies 0.26 ± 0.05 V from that of the stack with no layer, for an unknown cause. So the zero of these shifts is unsure by about that much, and those from the blank were mostly more negative than the measured ones.", "threshold_shift_of_all_cells_V": {"mean": 0.043, "standard_error": 0.068, "cells": 127, "mean_from_the_stack_with_no_layer": 0.308}, "r2SCAN": {"vacuum_step_hafnia_less_silica_eV": -1.163, "slab_gap_eV": 4.404, "highest_filled_state_shares": {"Si": 0.0, "O": 0.95, "Hf": 0.04, "Ga": 0.01, "Sc": 0.0}, "lowest_empty_state_shares": {"Si": 0.06, "O": 0.56, "Hf": 0.12, "Ga": 0.21, "Sc": 0.05}, "threshold_shift_V": 0.542, "largest_force_left_eV_per_angstrom": 0.108, "dopants": {"Ga": {"effective_coordination_number": 4.04, "oxygen_bond_angstrom": 1.862, "share_of_its_oxygens_on_Si": 0.63, "share_of_its_oxygens_on_Hf": 0.21}, "Sc": {"effective_coordination_number": 4.16, "oxygen_bond_angstrom": 2.021, "share_of_its_oxygens_on_Si": 0.44, "share_of_its_oxygens_on_Hf": 0.44}}, "Si_O_Si_bridges": 40, "oxygens_on_one_Si": 16, "O_O_bonds": 0}, "structure_from_the_learned_potentials": {"cell_angstrom": [10.5, 10.5, 29.0], "elements": "Si O O Si Si O O O O Si O O O Si O Si O Si O O O O Si O Si Si Si Si O O Si O O O Si Si Si Si O O O O Si O O O Si O O O O O O O O Si O O O O O O O O O Si O Si O Si O Si O O O Hf O O Hf O Hf Hf Hf O O Hf Hf O Hf O O O Hf O Hf O O O O O Hf Hf O O Hf O Hf O O O O O O Hf Hf O O Hf O O O O O Hf O Hf O O O Hf O Hf O O O Hf Hf O O Hf O O O O Ga O O O Ga Sc Ga Ga O O Ga O O Ga O Sc O O O O", "tags": "01111010111010101101110001110011001101001000010100111111110111100010000121221121212121122221121111212221221111211112212212112222221221121211212111111111111111111111", "positions_angstrom": [[6.169, 8.598, 8.623], [1.739, 9.281, 12.779], [9.479, 3.042, 9.98], [9.134, 9.91, 11.091], [0.079, 5.334, 16.164], [3.147, 6.063, 6.864], [2.432, 4.836, 10.95], [7.966, 6.501, 6.12], [5.501, 8.192, 10.07], [3.88, 1.339, 15.577], [8.825, 2.018, 12.337], [3.481, 0.656, 8.284], [9.733, 4.506, 12.099], [1.668, 5.991, 7.554], [5.692, 7.924, 15.61], [1.436, 3.488, 6.255], [0.473, 9.712, 15.084], [0.633, 10.19, 13.562], [7.749, 8.847, 8.814], [2.444, 2.196, 11.694], [5.151, 0.895, 10.314], [3.022, 7.503, 11.221], [9.06, 3.06, 6.6], [9.16, 4.525, 7.245], [2.323, 1.757, 8.471], [8.809, 3.347, 11.468], [5.86, 4.306, 12.022], [2.02, 6.345, 10.612], [2.502, 4.258, 5.242], [5.231, 5.897, 5.464], [8.606, 7.698, 9.584], [7.262, 3.878, 11.368], [0.892, 1.212, 8.993], [1.892, 6.64, 9.034], [6.16, 7.236, 11.263], [2.266, 2.116, 13.302], [6.396, 6.218, 6.608], [2.037, 7.722, 12.521], [6.425, 4.864, 7.545], [9.197, 1.808, 7.634], [6.108, 4.635, 16.327], [5.918, 7.503, 7.464], [6.14, 3.351, 6.968], [2.119, 2.193, 6.919], [5.834, 2.175, 8.038], [2.998, 2.958, 9.312], [3.899, 4.96, 5.891], [5.9, 8.198, 12.554], [10.445, 3.09, 5.66], [4.702, 3.563, 6.219], [2.516, 6.921, 13.781], [0.914, 1.271, 13.564], [0.831, 6.794, 11.757], [7.734, 9.51, 14.534], [5.49, 5.822, 11.575], [3.15, 3.382, 10.85], [4.662, 3.462, 11.362], [9.27, 0.482, 9.939], [7.493, 2.953, 6.086], [5.818, 4.125, 13.641], [7.646, 6.918, 10.643], [9.676, 8.505, 10.491], [5.13, 0.399, 16.218], [9.209, 6.753, 8.452], [0.376, 6.528, 6.633], [5.028, 0.92, 8.702], [7.606, 10.016, 11.585], [9.854, 1.72, 9.116], [5.696, 10.062, 8.202], [9.309, 6.097, 7.003], [1.32, 4.409, 7.615], [5.156, 4.232, 15.125], [7.437, 10.124, 21.94], [10.358, 6.254, 17.494], [2.183, 2.388, 23.706], [5.688, 3.76, 22.231], [7.46, 5.906, 18.223], [9.438, 4.192, 16.35], [3.939, 6.343, 23.334], [2.164, 8.641, 20.165], [2.187, 3.758, 22.233], [5.774, 9.877, 18.242], [9.186, 9.01, 22.233], [5.48, 0.979, 19.43], [5.69, 5.198, 23.757], [7.372, 2.088, 19.647], [0.474, 7.56, 19.602], [7.436, 7.598, 21.749], [0.439, 6.345, 23.334], [0.434, 7.597, 21.749], [9.187, 7.639, 23.707], [5.749, 8.806, 20.064], [1.674, 9.612, 16.657], [5.689, 10.448, 23.756], [2.331, 4.671, 18.279], [4.061, 8.921, 18.131], [9.323, 6.282, 19.899], [7.614, 3.33, 18.085], [2.184, 7.638, 23.709], [10.181, 1.177, 17.652], [2.186, 9.009, 22.235], [7.439, 6.345, 23.333], [3.932, 7.597, 21.75], [9.143, 0.933, 19.966], [0.437, 1.095, 23.331], [0.437, 10.122, 21.943], [0.416, 2.101, 19.576], [5.582, 6.295, 19.792], [2.128, 1.073, 19.405], [9.798, 10.055, 12.612], [0.433, 2.346, 21.747], [0.505, 3.733, 18.386], [1.674, 4.897, 16.293], [9.138, 4.806, 18.523], [7.425, 7.341, 19.664], [9.187, 10.448, 23.757], [3.93, 2.346, 21.747], [5.735, 4.8, 18.321], [0.439, 4.874, 21.944], [2.188, 10.447, 23.757], [7.515, 0.76, 17.863], [5.684, 2.39, 23.702], [3.961, 3.481, 18.197], [3.878, 7.527, 19.559], [2.19, 5.197, 23.758], [3.938, 1.096, 23.332], [9.184, 2.39, 23.703], [3.937, 4.873, 21.943], [5.685, 7.639, 23.705], [9.187, 3.76, 22.231], [4.431, 2.846, 15.573], [7.438, 1.096, 23.33], [3.936, 10.122, 21.943], [9.109, 3.473, 20.119], [2.255, 3.552, 20.13], [5.686, 9.01, 22.232], [3.766, 2.119, 19.696], [7.433, 2.349, 21.746], [5.799, 3.497, 20.047], [9.115, 10.073, 18.488], [9.188, 5.198, 23.757], [9.202, 8.77, 20.097], [7.438, 4.875, 21.941], [4.063, 6.104, 17.785], [6.87, 7.9, 14.213], [7.485, 8.742, 18.148], [0.347, 8.984, 18.067], [6.091, 0.739, 13.37], [8.045, 0.684, 13.235], [8.74, 2.26, 16.643], [6.566, 0.273, 15.14], [2.251, 5.272, 14.479], [0.17, 5.842, 14.614], [2.663, 0.864, 16.509], [4.174, 7.085, 16.095], [2.204, 3.609, 13.83], [3.421, 1.16, 14.01], [9.508, 5.882, 13.174], [4.04, 5.44, 15.087], [5.624, 10.215, 11.757], [7.983, 1.508, 15.044], [7.98, 6.629, 13.579], [2.088, 6.27, 19.423], [2.631, 8.065, 16.145]]}, "structure_after_r2SCAN": {"cell_angstrom": [10.5, 10.5, 29.0], "elements": "Si O O Si Si O O O O Si O O O Si O Si O Si O O O O Si O Si Si Si Si O O Si O O O Si Si Si Si O O O O Si O O O Si O O O O O O O O Si O O O O O O O O O Si O Si O Si O Si O O O Hf O O Hf O Hf Hf Hf O O Hf Hf O Hf O O O Hf O Hf O O O O O Hf Hf O O Hf O Hf O O O O O O Hf Hf O O Hf O O O O O Hf O Hf O O O Hf O Hf O O O Hf Hf O O Hf O O O O Ga O O O Ga Sc Ga Ga O O Ga O O Ga O Sc O O O O", "tags": "01111010111010101101110001110011001101001000010100111111110111100010000121221121212121122221121111212221221111211112212212112222221221121211212111111111111111111111", "positions_angstrom": [[6.169, 8.598, 8.623], [1.904, 9.361, 12.764], [9.508, 3.07, 9.932], [9.234, 9.924, 11.118], [0.211, 5.573, 16.078], [3.147, 6.063, 6.864], [2.476, 4.874, 10.951], [7.966, 6.501, 6.12], [5.523, 8.171, 10.064], [4.035, 1.456, 15.543], [9.002, 2.135, 12.336], [3.481, 0.656, 8.284], [9.798, 4.652, 11.949], [1.668, 5.991, 7.554], [5.886, 8.009, 15.511], [1.436, 3.488, 6.255], [0.705, 9.767, 15.097], [0.789, 10.252, 13.573], [7.749, 8.847, 8.814], [2.508, 2.252, 11.7], [5.174, 0.91, 10.313], [3.061, 7.549, 11.153], [9.06, 3.06, 6.6], [9.16, 4.525, 7.245], [2.323, 1.757, 8.471], [8.894, 3.436, 11.425], [5.937, 4.336, 12.01], [2.055, 6.373, 10.608], [2.502, 4.258, 5.242], [5.231, 5.897, 5.464], [8.628, 7.72, 9.576], [7.319, 3.886, 11.329], [0.892, 1.212, 8.993], [1.892, 6.64, 9.034], [6.216, 7.278, 11.276], [2.372, 2.2, 13.311], [6.396, 6.218, 6.608], [2.172, 7.801, 12.505], [6.425, 4.864, 7.545], [9.197, 1.808, 7.634], [6.279, 4.792, 16.291], [5.918, 7.503, 7.464], [6.14, 3.351, 6.968], [2.119, 2.193, 6.919], [5.834, 2.175, 8.038], [3.012, 2.968, 9.302], [3.899, 4.96, 5.891], [6.007, 8.288, 12.538], [10.445, 3.09, 5.66], [4.702, 3.563, 6.219], [2.732, 6.99, 13.72], [1.042, 1.336, 13.597], [0.902, 6.861, 11.814], [7.91, 9.656, 14.498], [5.566, 5.874, 11.652], [3.204, 3.42, 10.831], [4.718, 3.53, 11.332], [9.291, 0.481, 9.944], [7.493, 2.953, 6.086], [5.955, 4.146, 13.629], [7.686, 6.937, 10.638], [9.716, 8.509, 10.484], [5.278, 0.504, 16.179], [9.209, 6.753, 8.452], [0.376, 6.528, 6.633], [5.028, 0.92, 8.702], [7.726, 10.078, 11.644], [9.854, 1.72, 9.116], [5.696, 10.062, 8.202], [9.309, 6.097, 7.003], [1.32, 4.409, 7.615], [5.32, 4.325, 15.117], [7.566, 10.454, 21.903], [10.472, 6.55, 17.358], [2.312, 2.718, 23.669], [5.816, 4.09, 22.194], [7.582, 6.228, 18.174], [9.568, 4.442, 16.317], [4.068, 6.673, 23.296], [2.3, 8.974, 20.133], [2.316, 4.088, 22.196], [5.873, 10.205, 18.231], [9.315, 9.34, 22.196], [5.59, 1.313, 19.399], [5.819, 5.528, 23.72], [7.496, 2.406, 19.623], [0.606, 7.903, 19.585], [7.564, 7.928, 21.712], [0.568, 6.675, 23.296], [0.563, 7.927, 21.712], [9.316, 7.969, 23.669], [5.846, 9.127, 20.017], [1.946, 9.688, 16.669], [5.818, 10.778, 23.719], [2.476, 4.984, 18.238], [4.116, 9.264, 18.078], [9.462, 6.617, 19.821], [7.749, 3.648, 18.078], [2.313, 7.968, 23.671], [10.24, 1.578, 17.663], [2.315, 9.339, 22.198], [7.568, 6.674, 23.296], [4.061, 7.927, 21.713], [9.252, 1.238, 19.953], [0.566, 1.425, 23.294], [0.566, 10.452, 21.906], [0.504, 2.439, 19.535], [5.718, 6.621, 19.755], [2.23, 1.435, 19.391], [9.972, 10.102, 12.596], [0.562, 2.676, 21.71], [0.64, 4.095, 18.397], [1.797, 5.097, 16.262], [9.272, 5.133, 18.458], [7.551, 7.658, 19.613], [9.316, 10.778, 23.72], [4.059, 2.676, 21.71], [5.882, 5.091, 18.289], [0.568, 5.204, 21.907], [2.317, 10.777, 23.72], [7.614, 1.078, 17.847], [5.813, 2.719, 23.665], [4.091, 3.778, 18.145], [4.0, 7.85, 19.514], [2.319, 5.526, 23.721], [4.066, 1.425, 23.294], [9.313, 2.719, 23.665], [4.066, 5.203, 21.906], [5.814, 7.969, 23.668], [9.316, 4.09, 22.194], [4.621, 2.94, 15.595], [7.567, 1.426, 23.292], [4.065, 10.452, 21.906], [9.232, 3.802, 20.082], [2.425, 3.924, 20.099], [5.815, 9.34, 22.195], [3.877, 2.455, 19.664], [7.561, 2.679, 21.709], [5.93, 3.829, 20.016], [9.242, 10.403, 18.446], [9.317, 5.528, 23.72], [9.327, 9.104, 20.054], [7.567, 5.205, 21.904], [4.234, 6.374, 17.744], [7.094, 8.027, 14.149], [7.594, 9.074, 18.114], [0.484, 9.3, 18.032], [6.224, 0.872, 13.352], [8.184, 0.821, 13.22], [8.786, 2.555, 16.593], [6.72, 0.394, 15.11], [2.403, 5.363, 14.46], [0.345, 5.968, 14.5], [2.813, 0.99, 16.465], [4.367, 7.19, 15.984], [2.32, 3.687, 13.845], [3.574, 1.275, 13.98], [9.768, 6.091, 12.981], [4.187, 5.508, 15.067], [5.736, 10.301, 11.787], [8.111, 1.649, 15.026], [8.24, 6.819, 13.477], [2.215, 6.627, 19.328], [2.805, 8.112, 16.09]]}, "run_times": ["melt and quench of 2 cells with the learned potential PET-MAD, 64 runs (164 atoms): 2,055 to 5,384 s each on 4 vCPUs (AMD EPYC, Intel Xeon).", "r²SCAN relaxation, 128 runs (164 atoms): 103 to 858 s each on 16 vCPUs (AMD EPYC, Intel Xeon).", "HSE06 single point, 4 runs (164 atoms): 388 to 704 s each on 16 vCPUs (AMD EPYC, Intel Xeon)."]}